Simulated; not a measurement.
{"formula": "Ce3NbO4S3", "space_group": "Pbam", "property": "band gap and magnetic moments under pressure", "method": {"name": "r²SCAN, from cells of slightly less and more volume with the shape and atoms relaxed, at 0 K", "program": "dft", "known_error": "In our tests of r²SCAN on nine mostly stiff crystals without moments, the gap's dE/d ln V was on average 1.0 eV from the measured one and its dE/dP 7 meV per GPa, though a soft crystal's error per GPa can be many times that, and those tests say nothing of a magnet's slopes."}, "notes": ["The remaining notes are on the crystal's structure and ground state.", "r²SCAN leaves the 4f electron of trivalent Ce at the Fermi level, which can make an insulator a metal. A partly filled 4f shell has several states in r²SCAN, and a calculation can end in one that is up to 0.1 eV per atom above the lowest.", "Beside the open 4f shell of trivalent Ce, Eu or Yb, the gap in r²SCAN usually opens at the 4f levels, and was 4 to 8 times too narrow in our tests on five oxides.", "r²SCAN can choose the wrong magnetic order, or give one to a crystal that really has none."], "caution": "Some of these results are doubtful; see the notes after them.", "values": {"gap_slope_with_pressure_meV_per_GPa": null, "gap_slope_with_log_volume_eV": null, "least_direct_gap_slope_with_log_volume_eV": null, "log_moment_slope_with_log_volume": 0.08, "hydrostatic_bulk_modulus_GPa": 91.2}, "structure": {"cell": {"a": 7.08, "b": 14.645, "c": 7.619}, "sites": [["Ce", "4g", 0.2162, 0.4199, 0], ["Ce", "8i", 0.215, 0.6561, 0.252], ["Nb", "4h", 0.2526, 0.9308, 0.5], ["O", "4g", 0.1315, 0.5725, 0], ["O", "4h", 0.1859, 0.5561, 0.5], ["O", "8i", 0.1237, 0.3892, 0.3005], ["S", "4e", 0, 0, 0.2549], ["S", "4g", 0.0067, 0.2268, 0], ["S", "4h", 0.031, 0.7929, 0.5]], "relaxed_in": "r²SCAN", "starting_structure": "a calculated one from the Materials Project"}, "ground_state": {"method": "r²SCAN", "program": "dft", "energy_above_hull_meV_per_atom": 0, "band_gap_eV": 0.38, "magnetic_order": "ferromagnetic", "kind_of_order_is_decided_in_this_method": false}, "notes_on_the_results": {"notes": ["With 1% less and more volume (steps of 0.01 in ln V), and the shape and atoms relaxed, in the same magnetic order, the pressure changes by +1.02 and −0.80 GPa, which is a bulk modulus of 91.2 GPa. Each 1% of volume changes a by 0.37%, b by 0.43% and c by 0.20%.", "The r²SCAN gap changes by −117 meV when squeezed and by −34 meV when stretched. Those make no single slope. The squeezed side alone gives a dE/d ln V of 11.67 eV and the stretched side −3.41, and neither counts as a result.", "The least direct gap changes by −110 meV when squeezed and by −28 meV when stretched. Those make no single slope. The squeezed side alone gives a dE/d ln V of 10.97 eV and the stretched side −2.77, and neither counts as a result.", "The integral of the spin density's size, which is 0.30 μB per atom, changes by −0.18% when squeezed and by −0.02% when stretched, so d ln m/d ln V is 0.08. The net moment doesn't change.", "Its elastic constants didn't settle whether the structure is mechanically stable, and these results are for it with its symmetry kept.", "The remaining notes are on the crystal's structure and ground state.", "The magnetic order is undecided, since the runs disagree on how the lowest states rank.", "The magnetic order is in doubt, since the runs that ranked the orders may have filled the orbitals differently."]}, "run_times": {"this_property": ["r²SCAN relaxation in a fixed cell, 5 runs (44 atoms, 48 k-points, spin-polarised): from 23 min (6 steps) to 43 min (9 steps) on 16 vCPUs (Intel Xeon), summing to 2.6 h.", "r²SCAN relaxation in a fixed cell, 3 runs (44 atoms, 48 k-points, spin-polarised): from 56 min (6 steps) to 93 min (8 steps) on 32 vCPUs (Intel Xeon), summing to 4.0 h.", "r²SCAN relaxation in a fixed cell, with its SCF unconverged, 3 runs (44 atoms, 48 k-points, spin-polarised): 11 to 15 min each on 16 vCPUs (Intel Xeon), summing to 38 min.", "r²SCAN single point with band energies, 3 runs (44 atoms, 48 k-points, spin-polarised): from 7.1 min (bands at 26 k-points) to 26 min (bands at 25 k-points) on 16 vCPUs, summing to 51 min.", "Together these used 195 vCPU-hours."]}}